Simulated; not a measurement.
{"formula": "MgP2", "space_group": "P4_32_12", "property": "point defect", "of": {"defect": "Mg vacancy"}, "method": {"name": "HSE06 supercell at one k-point, with the atoms held where r²SCAN left them after a search in PBEsol, and corrected for its size", "program": "VASP 6.6.1, with our DFT code for the band gap and the permittivities, and pydefect 0.10.1 for the correction"}, "notes": ["Charges from +2 to −2 were calculated, in a supercell of 96 atoms whose images lie 10.6 Å apart. There, at one mean-value k-point, away from Γ, VASP relaxed 15 defect structures with PBEsol, and then, with r²SCAN, the best at each charge that the defect held. A relaxation stops, often at its first step in the second functional, once it is predicted to gain under 4 meV more in the first or 8 meV in the second, and that gain is counted. One that runs out of steps may have up to 50 meV left. The size correction (after Kumagai and Oba) uses a static permittivity of 8.1 to 8.8 by axis.", "Each charge's spin was chosen at a k-point that splits degenerate levels, and in PBEsol unless another came close there, so a higher one may be the true one.", "The remaining notes are on the crystal's structure and ground state.", "The gap in r²SCAN is typically 20 to 30% too narrow, by our tests."], "caution": "Some of these results are doubtful; see the notes after them.", "values": {"host_band_gap_eV": 2.15, "stable_charges": [1, 0, -1, -2], "further_charges_may_be_stable": true, "transition_levels": [{"charges": "+1/0", "above_valence_band_eV": 0.42, "below_conduction_band_eV": 1.73}, {"charges": "0/-1", "above_valence_band_eV": 0.75, "below_conduction_band_eV": 1.4}, {"charges": "-1/-2", "above_valence_band_eV": 1.19, "below_conduction_band_eV": 0.97}]}, "structure": {"cell": {"a": 5.31, "c": 19.639}, "sites": [["Mg", "8b", 0.1256, 0.3535, 0.1991], ["P", "8b", 0.0191, 0.0225, 0.6272], ["P", "8b", 0.196, 0.7199, 0.436]], "relaxed_in": "r²SCAN", "starting_structure": "a guess, made by putting other elements into another crystal's structure, and relaxing or resizing it with learned potentials"}, "ground_state": {"method": "r²SCAN", "program": "our DFT code", "energy_above_hull_meV_per_atom": 60, "magnetic_order": "none"}, "notes_on_the_results": {"notes": ["VASP then ran HSE06 on five of the defect's structures and on the perfect cell, with the atoms held. Those are the states that were stable in r²SCAN or might become so, and the hybrid hasn't tested any other charge. The valence-band top is the perfect cell's highest level, moved by r²SCAN's step from its k-point to the true top, and the gap of 2.2 eV is HSE06's by our DFT code.", "As the Fermi level rises through the gap, the defect's charge goes from +1 to 0, then −1, then −2. (+1/0) lies 0.42 eV above the valence-band top and 1.73 eV below the conduction-band bottom. (0/−1) lies 0.75 eV above the valence-band top and 1.40 eV below the conduction-band bottom. (−1/−2) lies 1.19 eV above the valence-band top and 0.97 eV below the conduction-band bottom.", "Counting from the valence-band top, the study from r²SCAN's energies, in the same gap, has (+1/0) at 0.49 eV; (0/−1) at 0.83 eV; (−1/−2) at 1.30 eV.", "At a charge of 0, with two unpaired electrons and 56% of the atoms' spin on three P, its 4 nearest P (at first 2.55 to 2.60 Å away) move by under 0.05 Å on average. At a charge of −1, with one unpaired electron and 57% of the atoms' spin on two P, its 4 nearest P (at first 2.55 to 2.60 Å away) move about 0.05 Å inwards. At a charge of +1, with one unpaired electron and 62% of the atoms' spin on three P, its 4 nearest P (at first 2.55 to 2.60 Å away) move about 0.05 Å outwards. At a charge of −2, its 4 nearest P (at first 2.55 to 2.60 Å away) move about 0.1 Å inwards.", "The study in r²SCAN has these doubts, which the hybrid hasn't tested. Two or more of the vacancy's holes can bond the anions around it in many ways, and the search began from few of those. In our tests on cations' vacancies a wider one lowered some states by over 1 eV, and changed the stable charges of 25 of 38, mostly by adding a positive one low in the gap. So at the charges that hold that many holes the energy may be too high, and a stable charge or a level may be missing or wrong.", "In r²SCAN another spin lay about as low at a charge of 0. The hybrid wasn't run with that spin, so such a charge may be more stable than it seems here."], "on_the_method": {"known_error": "This sort of defect wasn't checked systematically, but donors' levels deeper than 0.1 eV were 0.3 eV from measured ones on average, and anion vacancies' 0.5 eV."}}, "run_times": {"this_property": ["Our DFT code, r²SCAN single point (24 atoms, 18 k-points): 14 s on 4 vCPUs (AMD EPYC).", "Our DFT code, HSE06 single point with band energies (24 atoms, 18 k-points, bands at 3 k-points): 2.5 min on 16 vCPUs (Intel Xeon).", "Our DFT code, r²SCAN single point with band energies (24 atoms, 36 k-points, bands at 4 k-points): 16 s on 4 vCPUs (AMD EPYC).", "Our DFT code, r²SCAN DFPT Γ-point phonons, permittivity and Born charges with their ground state (24 atoms, 32 k-points, further k-points of its own for the field's response): 2.0 min on 16 vCPUs (AMD EPYC).", "pydefect, finite-size charge corrections, 19 runs: 2 to 4 s each on 4 vCPUs (AMD EPYC), summing to 55 s.", "Its runs, timed or not, include those on the perfect crystal, and the semilocal search for the defect's structures."]}}